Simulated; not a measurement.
{"formula": "DyMn6Ge6", "space_group": "P6/mmm", "property": "relaxed structure and formation energy", "method": {"name": "r²SCAN", "program": "our DFT code", "known_error": "On magnetic metals in our tests, it missed measured formation enthalpies by 0.08 eV per atom and volumes by 2% on average. Its competing phases and elements may have used one too. Put on one zero, their energies agreed within 0.13 meV per atom in nine of ten, but about one magnetic run in fifty ended in another state."}, "notes": ["A learned potential took the relaxation's first steps, and DFT finished it. No distortion of lower symmetry was looked for, except any that an order of spins or orbitals brings, so the crystal may be unstable against one.", "The hull is built from a list of measured and predicted phases of these elements, in the same method. Most of those were relaxed by a learned potential and then loosely by DFT, which in a few left the potential's cell as it was.", "The states at the Fermi level are averaged over about 0.1 eV.", "A label such as Ge1 counts that element's sites, in the structure's order.", "Dy is calculated as trivalent, with its 4f electrons held in the core, so their moment and levels are left out. Its PAW file is pslibrary's, regenerated with an added f projector that was set by agreement with VASP.", "Holding 4f in the core leaves false steps in formation energy from one lanthanide to the next. The energy above the hull mostly cancels these steps. A frozen 4f shell overstates the lanthanides' contraction. In our r²SCAN tests against measured cells, insulators' volumes were typically 2% too large with Pr or Nd and 1 to 2% too small with Dy to Tm, against 0.5% too large with Y, La or Lu.", "r²SCAN can give a metal moments that are too large, or that the real one lacks, and can choose the wrong order."], "structure": {"cell": {"a": 5.178, "c": 8.139}, "sites": [["Dy", "1a", 0, 0, 0], ["Mn", "6i", 0.5, 0, 0.2515], ["Ge", "2c", "1/3", "2/3", 0], ["Ge", "2d", "1/3", "2/3", 0.5], ["Ge", "2e", 0, 0, 0.3444]], "relaxed_in": "r²SCAN", "before_relaxation": {"source": "a measured one from the Crystallography Open Database", "space_group": "P6/mmm", "cell": {"a": 5.208, "c": 8.152}, "sites": [["Dy", "1a", 0, 0, 0], ["Mn", "6i", 0.5, 0, 0.2503], ["Ge", "2c", "1/3", "2/3", 0], ["Ge", "2d", "1/3", "2/3", 0.5], ["Ge", "2e", 0, 0, 0.3445]]}}, "values": {"formation_energy_eV_per_atom": -0.291, "energy_above_hull_meV_per_atom": 30, "band_gap_eV": 0.0, "states_at_fermi_level_per_eV_per_atom": 0.25, "unenhanced_sommerfeld_coefficient_mJ_per_K2_per_mol_of_atoms": 0.59, "density_g_per_cm3": 8.15, "volume_Å3_per_atom": 14.54, "magnetic_order_without_4f_moments": "antiferromagnetic", "kind_of_order_is_decided_in_this_method": true, "net_moment_without_4f_moments_μB_per_formula_unit": 0.0, "dimensions_of_bonding": 3, "is_polar": false, "nearest_neighbours_Å": {"Mn–Ge": 2.52, "Ge–Ge": 2.53, "Dy–Ge": 2.8}, "neighbours": {"Dy": "8 Ge (2 at 2.80 and 6 at 2.99 Å) and 12 Mn at 3.30 Å", "Mn": "6 Ge (2 at 2.52, 2 at 2.53 and 2 at 2.70 Å), 4 Mn at 2.59 Å and 2 Dy at 3.30 Å", "Ge1": "6 Mn at 2.53 Å, 3 Dy at 2.99 Å and 3 Ge at 2.99 Å", "Ge2": "6 Mn at 2.52 Å and 3 Ge at 2.99 Å", "Ge3": "1 Ge at 2.53 Å, 6 Mn at 2.70 Å and 1 Dy at 2.80 Å"}, "lowest_mixture_of_other_formulas": [{"formula": "Mn5Ge3", "space_group": "P6_3/mcm", "share_of_atoms": 0.492, "formation_energy_eV_per_atom": -0.193, "structure_is_from": "the Materials Project"}, {"formula": "DyMn2Ge2", "space_group": "I4/mmm", "share_of_atoms": 0.385, "formation_energy_eV_per_atom": -0.589, "structure_is_from": "the Materials Project"}, {"formula": "Ge", "share_of_atoms": 0.123}], "energy_above_that_mixture_meV_per_atom": 30}, "measured": ["Measured at an unlisted temperature: a = 5.208 Å and c = 8.152 Å (Schobinger-Papamantellos et al., Journal of Alloys and Compounds, 1998; COD 1006150). The relaxed volume is 1.3% smaller. In the measured cell, the relaxed fractional coordinates put every atom within 0.01 Å of its measured place.", "Measured: volume 14.85 Å³/atom (diffraction).", "Measured: volume 14.73 Å³/atom (diffraction)."], "notes_on_the_results": {"notes": ["The formation energy is relative to hcp Dy (taken without spin, though weak 5d moments would lower it by about 20 meV per atom), antiferromagnetic δ-Mn (lower in r²SCAN than its usual form) and diamond Ge.", "Another structure of this formula, one built by analogy with a form of DyFe₆Ge₆, in space group Cmcm, lies 9 meV per atom above the crystal.", "The relaxed crystal is itself among the listed phases, one from the Materials Project, and the Materials Project or the COD lists a sample in its space group."]}, "run_times": {"relaxation_and_ground_state": ["The learned potential PET-OMat, first guess at the structure, which DFT may not use (13 atoms): 8 s on 4 vCPUs (Intel Xeon).", "Our DFT code, r²SCAN single point, 12 runs: from 11 s to 13 min (both of those: 13 atoms, 320 k-points, spin-polarised, light settings) on 4 vCPUs, summing to 21 min.", "Our DFT code, r²SCAN single point, 12 runs (spin-polarised): from 7 s (13 atoms, 8×8×8 k-mesh, light settings) to 48 s (26 atoms, 256 k-points, light settings) on 16 vCPUs, summing to 3.4 min.", "Our DFT code, r²SCAN single point (26 atoms, 256 k-points, spin-polarised, light settings): 4 s on one H100 GPU.", "Our DFT code, r²SCAN relaxation, 4 runs (spin-polarised): from 72 s (13 atoms, 245 k-points, 6 steps) to 3.2 min (13 atoms, 245 k-points, 9 steps) on 4 vCPUs (Intel Xeon), summing to 8.2 min.", "Our DFT code, r²SCAN relaxation (13 atoms, 180 k-points, spin-polarised, 5 steps): 23 s on 16 vCPUs (Intel Xeon).", "Our DFT code, r²SCAN single point, with its SCF unconverged (13 atoms, 320 k-points, spin-polarised, light settings): 17 min on 4 vCPUs (Intel Xeon Platinum 8488C).", "Our DFT code, r²SCAN single point (13 atoms, 320 k-points, spin-polarised, light settings): 50 s on one H100 GPU.", "Our DFT code, r²SCAN single point with band energies (26 atoms, 300 k-points, bands at 78 k-points, spin-polarised): 4.5 min on 4 vCPUs (Intel Xeon Platinum 8488C).", "Together these used 4.4 vCPU-hours and 54 s of an H100."]}}